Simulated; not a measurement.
{"material": "amorphous SrTiO₃", "defect": "interstitial C", "method": "These results are calculated by density functional theory, in the hybrid HSE06 unless a key names another functional. The film is modelled by 6 periodic cells, with no surface, which were chosen from 8 for a low energy and a wide gap. First the learned potential PET-MAD-S 1.6 quenched them from the melt at about 60 K/ps, with springs to keep hot anions from pairing. r²SCAN then aged each by keeping whichever of over 100 local disturbances lowered it, and r²SCAN+rVV10 relaxed it to zero stress. Plain r²SCAN then relaxed its atoms once more. Each site is a random hollow of a cell. The film only relaxes about the defect, and isn't melted or annealed with it, so an impurity that was there during growth may be bonded otherwise. The search can move the defect by a bond or more, and to another place at each charge. Our plane-wave PAW DFT code relaxed each charge at fixed volume and spin, first in r²SCAN (500 eV) from distorted starts and from the neighbouring charges' structures, and then in HSE06 (450 eV) from the best of those, at Γ. Spin–orbit coupling and zero-point motion are left out. Charged cells have Kumagai and Oba's correction, and vertical levels that of Gake et al., both in our own code, with the film's dielectric constants from perturbation theory in r²SCAN, at Γ in one to three of its cells.", "known_error": "In our tests, mostly on vacancies, H and main-group guests in oxides and nitrides, a site's thermodynamic level in HSE06 moved by 0.05 eV in VASP at the same structures (root mean square), by 0.2 in a cell four times as large, and by 0.2 with 60% more starts, which moved a mean of six sites by 0.1. Most hardly moved, and a few by 1 eV or more. Those starts moved HSE06's vertical levels by 0.4 eV, and formation energies in both HSE06 and r²SCAN by 0.2, apart from two sites in Si₃N₄. Where we compared them, HSE06's gaps of such cells lay from about 1.5 eV under measured ones (SiO₂ and AlN) to about 1 over (Nb₂O₅), so whether a level near an edge is in a real film's gap isn't settled.", "check_against_measurements": "In HSE06, eleven vertical levels in amorphous oxides were 0.9 eV from measured absorption, photoemission and detrapping energies (root mean square), which misses our bar of 0.6, though an absorption also has the attraction that these leave out. The error in a change was 1.2 eV, against 2.1 for predicting none. HSE06's thermodynamic levels in two silicate glasses failed against redox potentials in melts: under 80% of pairs were in order, and changes were worse than predicting none. A melt compensates each charge and these cells don't, and the errors follow the defect's charge, by about 1 eV for each unit.", "definitions": "A level is the Fermi level at which two relaxed charges are equal in energy, whatever barrier lies between them. A vertical level keeps the atoms of its first charge, and has no attraction between electron and hole. Each method's edges are its own highest filled and lowest empty levels of the same cell with nothing added. They can be tail states, and they and the film's own traps can lie on the miscoordinated atoms that a fast quench leaves. U is the level at which a charge gains an electron less that at which it loses one. It is given only at sites where every carrier is on or beside the defect, and the spin on the C changes in both steps with no bond between anions made or broken, so its mean needn't be the difference of the mean levels. A carrier counts as spread if under about half of it lies in a sphere of 15 atoms' volume. So small a cell can't hold a shallow, hydrogen-like state. A state with no unpaired electron is spin-restricted. Each method has its own state of each charge, which is the lowest that it found, except that one with a spread carrier has to be 0.7 eV lower to count, and one with a carrier trapped elsewhere 0.5 eV. Charges that weren't tried can be lower, as the film itself can trap further carriers. A bond is any contact within 0.45 Å of the covalent radii's sum that no third atom bridges at over 80°. Formation energies have the Fermi level at the method's own valence edge, and exchange atoms with graphite. They leave out what the glass itself gained, where undoing the defect shows a gain. If the C held all the change, its formal valence would be the charge. An atom's spin or share is that in its Voronoi cell.", "charges_tried": ["+4", "+3", "+2", "+1", "0", "−1", "−2", "−3", "−4"], "site": "1 of 6", "place_angstrom": [10.27, 9.87, 8.71], "the_host_cells_atoms_by_number_of_bonds_in_r2scan": {"O": {"2": 1, "3": 10, "4": 48, "5": 4}, "Sr": {"5": 1, "6": 8, "7": 9, "8": 2, "9": 1}, "Ti": {"4": 3, "5": 17, "6": 1}}, "structure_before_relaxing_made_from_the_r2scan_host": {"lattice_angstrom": [[11.994, 0.197, -0.07], [0.201, 11.336, -0.005], [-0.07, -0.004, 11.372]], "positions_angstrom": {"O1": [6.09, 8.3, 1.31], "O2": [8.15, 10.13, 2.03], "O3": [11.66, 6.28, 7.57], "O4": [7.98, 3.08, 9.49], "O5": [3.28, 1.08, 1.84], "O6": [11.63, 4.36, 5.38], "O7": [2.01, 10.99, 9.02], "O8": [2.81, 3.85, 11.35], "O9": [4.29, 8.59, 3.77], "O10": [4.57, 6.21, 6.35], "O11": [7.09, 2.88, 3.78], "O12": [4.93, 10.62, 11.41], "O13": [2.31, 11.49, 6.18], "O14": [8.12, 6.04, 11.34], "O15": [1.12, 10.56, 0.79], "O16": [10.09, 4.33, 10.76], "O17": [11.24, 0.11, 7.97], "O18": [6.34, 3.1, 7.26], "O19": [0.9, 2.16, 8.48], "O20": [9.25, 8.57, 6.23], "O21": [9.56, 2.93, 4.23], "O22": [7.79, 4.93, 5.82], "O23": [4.37, 6.12, -0.12], "O24": [10.22, 0.07, 12.96], "O25": [8.97, 10.88, 7.54], "O26": [0.01, 1.77, 0.14], "O27": [7.5, 10.69, 4.61], "O28": [1.39, 10.62, 3.68], "O29": [10.06, -0.73, 5.0], "O30": [4.81, 1.34, 4.69], "O31": [5.45, 10.7, 2.8], "O32": [4.74, 3.23, 2.61], "O33": [8.25, 8.43, 8.92], "O34": [5.12, 7.76, 8.53], "O35": [9.58, 11.14, 10.25], "O36": [4.48, 2.45, 9.77], "O37": [12.39, 13.31, 2.86], "O38": [6.13, 3.93, 0.17], "O39": [0.68, 5.22, 2.01], "O40": [6.35, 1.45, 1.65], "O41": [8.4, 3.33, 1.28], "O42": [7.12, 8.16, 4.42], "O43": [5.22, 9.85, 6.03], "O44": [9.83, 8.31, 3.54], "O45": [2.27, 2.15, 4.55], "O46": [6.62, 10.97, 8.75], "O47": [-0.22, 1.33, 5.84], "O48": [4.57, 4.8, 8.81], "O49": [4.4, 1.14, 7.47], "O50": [8.0, 5.59, 8.46], "O51": [9.63, 3.23, 7.26], "O52": [2.21, 7.55, 1.83], "O53": [7.51, 9.99, 11.02], "O54": [2.61, 8.08, 7.53], "O55": [3.04, 5.38, 3.61], "O56": [10.24, 8.73, 0.45], "O57": [9.45, 5.47, 3.42], "O58": [0.33, 7.6, 9.86], "O59": [11.9, 8.99, 7.14], "O60": [0.78, 7.37, 4.32], "O61": [3.47, 3.27, 6.62], "O62": [6.75, 5.18, 2.92], "O63": [2.16, 5.92, 8.65], "Sr64": [9.96, 6.74, 9.65], "Sr65": [6.41, 1.33, 10.59], "Sr66": [4.73, 6.64, 2.34], "Sr67": [5.03, 4.28, 4.93], "Sr68": [2.3, 3.32, 2.38], "Sr69": [2.48, 8.97, 5.35], "Sr70": [6.99, 7.32, 6.85], "Sr71": [1.75, 6.1, 11.19], "Sr72": [6.67, 0.59, 6.54], "Sr73": [11.78, 9.18, 2.56], "Sr74": [-0.04, 9.91, 10.06], "Sr75": [8.47, 0.95, 3.17], "Sr76": [4.3, 10.08, 8.4], "Sr77": [3.23, 9.9, 1.84], "Sr78": [10.38, 2.11, 9.43], "Sr79": [2.38, 1.46, 10.65], "Sr80": [1.27, 4.2, 7.23], "Sr81": [10.74, 3.95, 1.96], "Sr82": [6.41, 7.42, 10.43], "Sr83": [8.27, 7.2, 2.15], "Sr84": [10.73, 6.7, 5.3], "Ti85": [4.41, 4.39, 10.7], "Ti86": [0.86, 7.32, 8.16], "Ti87": [8.32, 4.26, 11.03], "Ti88": [5.77, 9.5, 4.38], "Ti89": [11.96, 0.8, 1.38], "Ti90": [1.63, 6.36, 3.08], "Ti91": [0.91, 0.54, 7.72], "Ti92": [4.81, 1.26, 2.72], "Ti93": [3.47, 1.47, 5.9], "Ti94": [6.34, 10.05, 1.13], "Ti95": [9.3, 10.22, 0.55], "Ti96": [7.97, 4.0, 7.76], "Ti97": [8.2, 10.2, 9.12], "Ti98": [0.95, 0.9, 4.45], "Ti99": [10.62, 2.98, 5.68], "Ti100": [3.86, 6.63, 7.9], "Ti101": [8.18, 4.41, 4.14], "Ti102": [8.75, 9.27, 4.61], "Ti103": [10.47, 10.13, 6.71], "Ti104": [6.5, 3.46, 2.02], "Ti105": [4.69, 3.03, 8.06], "C106": [10.27, 9.87, 8.71]}}, "gap_in_hse06_ev": 4.8, "gap_in_r2scan_ev": 3.48, "levels": [{"charges": "+4/+3", "above_valence_edge_in_hse06_ev": 3.07, "below_conduction_edge_in_hse06_ev": 1.73, "above_valence_edge_in_r2scan_ev": 2.46, "notes_on_hse06": ["Here a carrier lies mainly on the film's atoms beyond the defect's first neighbours at charge +3, in a trap that the film has anyway or that the defect made."]}, {"charges": "+3/+2", "above_valence_edge_in_hse06_ev": 3.17, "below_conduction_edge_in_hse06_ev": 1.63, "above_valence_edge_in_r2scan_ev": 2.25, "notes_on_hse06": ["Here a carrier lies mainly on the film's atoms beyond the defect's first neighbours at charge +3, in a trap that the film has anyway or that the defect made."]}, {"charges": "+2/+1", "above_valence_edge_in_hse06_ev": 3.58, "below_conduction_edge_in_hse06_ev": 1.22, "above_valence_edge_in_r2scan_ev": 2.72}, {"charges": "+1/0", "above_valence_edge_in_hse06_ev": 3.36, "below_conduction_edge_in_hse06_ev": 1.44, "above_valence_edge_in_r2scan_ev": 2.57}, {"charges": "0/−1", "above_valence_edge_in_hse06_ev": 4.07, "below_conduction_edge_in_hse06_ev": 0.73, "above_valence_edge_in_r2scan_ev": 3.12}, {"charges": "−1/−2", "above_valence_edge_in_hse06_ev": 3.7, "below_conduction_edge_in_hse06_ev": 1.1, "above_valence_edge_in_r2scan_ev": 2.9}, {"charges": "−2/−3", "above_valence_edge_in_hse06_ev": 4.31, "below_conduction_edge_in_hse06_ev": 0.49, "above_valence_edge_in_r2scan_ev": 4.11, "notes_on_hse06": ["Here a carrier lies mainly on the film's atoms beyond the defect's first neighbours at charge −3, in a trap that the film has anyway or that the defect made."]}, {"charges": "−3/−4", "above_valence_edge_in_hse06_ev": 4.11, "below_conduction_edge_in_hse06_ev": 0.69, "above_valence_edge_in_r2scan_ev": 2.79, "notes_on_hse06": ["Here a carrier lies mainly on the film's atoms beyond the defect's first neighbours at charge −3, in a trap that the film has anyway or that the defect made."]}, {"charges": "+2/0", "above_valence_edge_in_hse06_ev": 3.47, "below_conduction_edge_in_hse06_ev": 1.33, "above_valence_edge_in_r2scan_ev": 2.64}, {"charges": "0/−2", "above_valence_edge_in_hse06_ev": 3.88, "below_conduction_edge_in_hse06_ev": 0.91, "above_valence_edge_in_r2scan_ev": 3.01}, {"charges": "−2/−4", "above_valence_edge_in_hse06_ev": 4.21, "below_conduction_edge_in_hse06_ev": 0.59, "above_valence_edge_in_r2scan_ev": 3.45}], "vertical_levels": [{"from_charge": "+2", "to_charge": "+3", "above_valence_edge_in_hse06_ev": -0.54, "below_conduction_edge_in_hse06_ev": 5.34, "notes_on_hse06": ["Here it lies within the valence band."]}, {"from_charge": "+1", "to_charge": "+2", "above_valence_edge_in_hse06_ev": 2.13, "below_conduction_edge_in_hse06_ev": 2.67}, {"from_charge": "+1", "to_charge": "0", "above_valence_edge_in_hse06_ev": 4.74, "below_conduction_edge_in_hse06_ev": 0.06}, {"from_charge": "0", "to_charge": "+1", "above_valence_edge_in_hse06_ev": 2.09, "below_conduction_edge_in_hse06_ev": 2.7}, {"from_charge": "−1", "to_charge": "0", "above_valence_edge_in_hse06_ev": 1.68, "below_conduction_edge_in_hse06_ev": 3.11}, {"from_charge": "−1", "to_charge": "−2", "above_valence_edge_in_hse06_ev": 4.74, "below_conduction_edge_in_hse06_ev": 0.06}, {"from_charge": "−2", "to_charge": "−1", "above_valence_edge_in_hse06_ev": 2.65, "below_conduction_edge_in_hse06_ev": 2.15}, {"from_charge": "−4", "to_charge": "−3", "above_valence_edge_in_hse06_ev": 2.43, "below_conduction_edge_in_hse06_ev": 2.36}], "u_by_charge_in_hse06_ev": {"+1": -0.22, "0": 0.71, "−1": -0.37}, "states_in_hse06": [{"charge": "+4", "unpaired_electrons": 0, "lowest_of_the_charges_tried_at_fermi_levels": "below 3.07 eV", "formation_energy_in_r2scan_ev": -6.37, "correction_included_in_hse06_ev": 1.56, "bonds_of_the_added_C": "O at 1.23, O at 1.29, O at 1.31 Å", "unpaired_electrons_tried_in_either_method": [0], "starts": {"HSE06": 1, "r²SCAN": 11}, "largest_force_ev_per_angstrom": 0.028, "relaxed_positions_of_atoms_that_moved_over_0.15_angstrom": {"O1": [6.14, 8.25, 0.88], "O2": [9.86, 8.76, 0.9], "O3": [10.95, 7.02, 7.5], "O4": [8.12, 3.73, 9.64], "O6": [11.7, 4.21, 5.26], "O7": [2.34, 10.96, 8.92], "O8": [2.71, 3.72, 11.34], "O9": [4.25, 8.81, 4.1], "O10": [3.42, 6.13, 6.49], "O12": [4.88, 10.57, 10.98], "O16": [10.47, 4.57, 11.24], "O17": [11.48, 0.8, 8.83], "O18": [6.56, 3.04, 7.58], "O19": [1.51, 2.16, 7.98], "O20": [9.05, 9.74, 6.55], "O21": [9.42, 2.88, 4.49], "O22": [7.48, 4.94, 5.83], "O23": [3.83, 6.14, -0.89], "O24": [10.22, 0.19, 12.52], "O25": [9.78, 11.87, 7.69], "O26": [0.53, 1.91, 0.2], "O27": [7.64, 10.91, 4.17], "O28": [1.41, 10.5, 3.84], "O29": [10.18, -0.62, 4.53], "O30": [4.77, 0.68, 4.54], "O31": [5.51, 10.56, 2.44], "O32": [4.65, 3.1, 2.84], "O33": [7.58, 8.6, 8.8], "O34": [4.89, 7.62, 8.26], "O35": [9.77, 12.74, 9.74], "O36": [4.72, 2.5, 9.8], "O37": [12.31, 13.06, 2.88], "O38": [5.57, 4.48, 0.46], "O39": [0.67, 5.17, 2.27], "O40": [6.18, 1.66, 1.44], "O41": [8.22, 3.4, 1.28], "O42": [7.12, 8.41, 4.42], "O43": [5.78, 9.9, 6.18], "O44": [9.68, 8.32, 3.83], "O46": [7.21, 11.28, 8.55], "O47": [-0.42, 1.09, 5.95], "O48": [4.19, 4.6, 8.53], "O49": [4.54, 1.07, 7.38], "O50": [7.85, 5.93, 8.28], "O51": [9.76, 3.64, 7.32], "O53": [7.76, 10.77, 11.77], "O54": [2.03, 7.72, 8.17], "O55": [3.15, 5.45, 3.46], "O56": [9.91, 9.91, -1.65], "O57": [9.29, 5.41, 3.51], "O58": [-0.02, 7.33, 10.1], "O59": [12.2, 10.18, 6.91], "O61": [3.95, 3.1, 6.24], "O62": [6.59, 5.21, 3.0], "O63": [1.05, 5.08, 8.76], "Sr64": [9.6, 7.27, 9.71], "Sr65": [7.0, 1.63, 10.38], "Sr66": [4.61, 6.53, 1.76], "Sr67": [4.91, 4.78, 4.9], "Sr69": [2.32, 8.72, 5.77], "Sr70": [6.77, 7.48, 6.7], "Sr71": [1.32, 5.82, 11.36], "Sr72": [6.82, 0.9, 6.19], "Sr73": [11.58, 9.27, 2.77], "Sr74": [0.6, 9.61, 9.89], "Sr75": [8.47, 1.16, 2.71], "Sr76": [4.88, 10.17, 8.49], "Sr77": [3.07, 9.83, 2.14], "Sr78": [11.64, 3.32, 9.51], "Sr79": [2.85, 1.17, 10.75], "Sr80": [1.81, 4.15, 6.56], "Sr81": [10.79, 3.95, 2.37], "Sr82": [6.23, 6.88, 10.16], "Sr84": [10.72, 6.54, 5.19], "Ti85": [4.15, 4.3, 10.53], "Ti86": [0.46, 6.74, 8.48], "Ti87": [8.7, 4.45, 11.23], "Ti88": [5.73, 9.74, 4.41], "Ti89": [12.05, 0.84, 1.2], "Ti91": [1.19, 0.47, 7.69], "Ti93": [3.59, 1.31, 5.76], "Ti94": [6.13, 10.04, 0.79], "Ti95": [9.55, 10.26, 0.14], "Ti96": [8.04, 4.28, 7.82], "Ti97": [8.45, 10.06, 8.4], "Ti98": [0.9, 0.76, 4.49], "Ti100": [3.53, 6.5, 8.22], "Ti101": [7.99, 4.37, 4.2], "Ti102": [8.68, 9.52, 4.69], "Ti103": [10.77, 10.9, 6.25], "Ti104": [6.29, 3.56, 2.01], "Ti105": [4.81, 2.88, 7.98], "C106": [10.39, 12.26, 8.79]}}, {"charge": "+3", "unpaired_electrons": 1, "carriers": "some trapped elsewhere in the film", "lowest_of_the_charges_tried_at_fermi_levels": "above 3.07 eV and below 3.17 eV", "formation_energy_in_r2scan_ev": -3.92, "correction_included_in_hse06_ev": 1.09, "bonds_of_the_added_C": "O at 1.24, O at 1.29, O at 1.30 Å", "atoms_with_most_spin": [{"atom": "Ti103", "spin": 0.85, "from_the_added_atom_angstrom": 3.0, "bonds": "O at 1.80, O at 1.95, O at 2.04, O at 2.12, O at 2.21 Å"}], "other_minima": [{"uncorrected_energy_over_this_in_hse06_ev": 0.84, "unpaired_electrons": 1}], "unpaired_electrons_tried_in_either_method": [1], "starts": {"HSE06": 3, "r²SCAN": 24}, "largest_force_ev_per_angstrom": 0.027, "relaxed_positions_of_atoms_that_moved_over_0.15_angstrom": {"O1": [6.16, 8.27, 0.87], "O2": [9.87, 8.77, 0.94], "O3": [11.01, 7.04, 7.49], "O4": [8.12, 3.72, 9.64], "O6": [11.71, 4.21, 5.26], "O7": [2.39, 11.0, 8.92], "O9": [4.25, 8.7, 3.98], "O10": [3.44, 6.12, 6.49], "O12": [4.9, 10.59, 10.96], "O13": [2.45, 11.41, 6.12], "O16": [10.47, 4.59, 11.21], "O17": [11.49, 0.84, 8.88], "O18": [6.6, 3.02, 7.56], "O19": [1.45, 2.16, 7.92], "O20": [8.94, 9.67, 6.55], "O21": [9.44, 2.88, 4.48], "O22": [7.53, 4.93, 5.83], "O23": [3.85, 6.15, -0.89], "O24": [10.25, 0.18, 12.53], "O25": [9.8, 11.79, 7.76], "O26": [0.52, 1.99, 0.21], "O27": [7.52, 10.85, 4.16], "O28": [1.38, 10.49, 3.85], "O29": [9.97, -0.54, 4.42], "O30": [4.76, 0.76, 4.54], "O31": [5.47, 10.57, 2.43], "O32": [4.67, 3.12, 2.83], "O33": [7.64, 8.58, 8.85], "O34": [4.95, 7.61, 8.24], "O35": [9.76, 12.69, 9.79], "O36": [4.75, 2.51, 9.8], "O37": [12.35, 13.07, 2.86], "O38": [5.62, 4.49, 0.46], "O39": [0.67, 5.18, 2.26], "O40": [6.2, 1.66, 1.45], "O41": [8.26, 3.39, 1.28], "O42": [7.1, 8.35, 4.36], "O43": [5.68, 9.83, 6.13], "O44": [9.69, 8.27, 3.89], "O46": [7.2, 11.24, 8.54], "O47": [-0.39, 1.09, 5.87], "O48": [4.27, 4.62, 8.55], "O49": [4.56, 1.08, 7.38], "O50": [7.92, 5.92, 8.28], "O51": [9.79, 3.6, 7.32], "O53": [7.77, 10.77, 11.78], "O54": [2.09, 7.73, 8.18], "O55": [3.14, 5.45, 3.48], "O56": [9.94, 9.88, -1.62], "O57": [9.32, 5.39, 3.5], "O58": [0.03, 7.34, 10.1], "O59": [12.31, 10.25, 7.05], "O61": [3.97, 3.14, 6.27], "O62": [6.62, 5.2, 3.01], "O63": [1.09, 5.09, 8.76], "Sr64": [9.65, 7.26, 9.74], "Sr65": [7.01, 1.6, 10.39], "Sr66": [4.64, 6.59, 1.83], "Sr67": [4.93, 4.81, 4.91], "Sr69": [2.38, 8.74, 5.75], "Sr70": [6.88, 7.52, 6.71], "Sr71": [1.36, 5.81, 11.35], "Sr72": [6.8, 0.83, 6.19], "Sr73": [11.53, 9.32, 2.82], "Sr74": [0.62, 9.63, 9.83], "Sr75": [8.51, 1.11, 2.79], "Sr76": [4.86, 10.17, 8.48], "Sr77": [3.05, 9.84, 2.14], "Sr78": [11.63, 3.32, 9.46], "Sr79": [2.86, 1.19, 10.76], "Sr80": [1.82, 4.15, 6.55], "Sr81": [10.81, 3.94, 2.33], "Sr82": [6.26, 6.88, 10.16], "Sr84": [10.74, 6.52, 5.19], "Ti85": [4.19, 4.31, 10.54], "Ti86": [0.51, 6.75, 8.48], "Ti87": [8.7, 4.45, 11.22], "Ti89": [12.07, 0.88, 1.17], "Ti91": [1.2, 0.43, 7.67], "Ti93": [3.59, 1.35, 5.77], "Ti94": [6.13, 10.05, 0.78], "Ti95": [9.57, 10.26, 0.16], "Ti96": [8.07, 4.26, 7.81], "Ti97": [8.48, 10.06, 8.41], "Ti100": [3.59, 6.5, 8.21], "Ti101": [8.02, 4.36, 4.2], "Ti102": [8.73, 9.56, 4.68], "Ti103": [10.8, 10.82, 6.27], "Ti104": [6.32, 3.55, 2.02], "Ti105": [4.86, 2.88, 7.98], "C106": [10.4, 12.23, 8.83]}}, {"charge": "+2", "unpaired_electrons": 0, "carriers": "on or beside the defect", "lowest_of_the_charges_tried_at_fermi_levels": "above 3.17 eV and below 3.47 eV", "formation_energy_in_r2scan_ev": -1.67, "correction_included_in_hse06_ev": 0.56, "bonds_of_the_added_C": "O at 1.29, O at 1.29, Ti at 2.12 Å", "other_minima": [{"uncorrected_energy_over_this_in_hse06_ev": 0.27, "unpaired_electrons": 0}], "unpaired_electrons_tried_in_either_method": [0, 2], "starts": {"HSE06": 2, "r²SCAN": 38}, "largest_force_ev_per_angstrom": 0.04, "relaxed_positions_of_atoms_that_moved_over_0.15_angstrom": {"O2": [8.06, 10.34, 1.69], "O3": [11.79, 6.43, 7.34], "O4": [8.1, 3.24, 9.61], "O6": [11.62, 4.17, 5.36], "O7": [2.15, 11.03, 9.12], "O10": [4.39, 6.17, 6.34], "O12": [5.08, 10.6, 11.2], "O16": [10.18, 4.4, 10.95], "O17": [11.32, 0.25, 8.28], "O18": [6.42, 3.02, 7.47], "O19": [1.06, 2.22, 8.43], "O20": [9.0, 8.12, 6.33], "O21": [9.43, 2.84, 4.4], "O22": [7.63, 4.81, 5.88], "O25": [9.05, 11.03, 7.43], "O27": [7.66, 10.7, 4.46], "O29": [10.18, -1.1, 5.09], "O30": [4.73, 1.24, 4.62], "O31": [5.51, 10.64, 2.64], "O33": [9.0, 8.59, 8.46], "O35": [9.26, 11.46, 10.25], "O37": [12.3, 13.21, 2.94], "O43": [5.34, 9.91, 5.95], "O44": [9.65, 8.4, 3.4], "O46": [6.74, 11.14, 8.72], "O47": [-0.41, 1.07, 5.9], "O53": [7.7, 9.48, 10.7], "O56": [10.42, 8.88, 0.28], "O57": [9.34, 5.39, 3.53], "O59": [12.2, 9.27, 7.22], "Sr64": [10.06, 6.76, 9.92], "Sr65": [6.53, 1.51, 10.57], "Sr67": [4.87, 4.3, 4.84], "Sr70": [6.71, 7.05, 6.61], "Sr72": [6.69, 0.67, 6.38], "Sr74": [0.17, 9.86, 10.16], "Sr75": [8.43, 1.03, 2.95], "Sr78": [10.51, 2.28, 9.53], "Sr80": [1.36, 4.24, 7.12], "Sr81": [10.74, 3.94, 2.13], "Sr82": [6.36, 7.15, 10.37], "Sr83": [8.11, 7.07, 2.25], "Sr84": [10.78, 6.53, 5.17], "Ti87": [8.42, 4.3, 11.17], "Ti91": [1.03, 0.55, 7.86], "Ti94": [6.35, 9.93, 0.92], "Ti95": [9.29, 10.22, 0.36], "Ti97": [8.28, 10.45, 9.03], "Ti99": [10.57, 2.87, 5.77], "Ti101": [8.08, 4.3, 4.22], "Ti103": [10.81, 10.41, 6.84], "C106": [9.52, 8.79, 7.29]}}, {"charge": "+1", "unpaired_electrons": 1, "carriers": "on or beside the defect", "formation_energy_in_r2scan_ev": 1.05, "correction_included_in_hse06_ev": 0.19, "bonds_of_the_added_C": "O at 1.31, O at 1.33, Ti at 2.12 Å", "atoms_with_most_spin": [{"atom": "Ti102", "spin": 0.36, "from_the_added_atom_angstrom": 2.4, "bonds": "O at 1.79, O at 1.86, O at 1.99, O at 2.06, O at 2.09 Å"}, {"atom": "C106", "spin": 0.28}, {"atom": "Ti103", "spin": 0.12, "from_the_added_atom_angstrom": 2.1, "bonds": "O at 1.82, O at 1.87, O at 1.98, O at 2.03, C at 2.12 Å"}], "other_minima": [{"uncorrected_energy_over_this_in_hse06_ev": 0.08, "unpaired_electrons": 1}, {"uncorrected_energy_over_this_in_hse06_ev": 0.17, "unpaired_electrons": 1}], "unpaired_electrons_tried_in_either_method": [1], "starts": {"HSE06": 3, "r²SCAN": 40}, "largest_force_ev_per_angstrom": 0.036, "relaxed_positions_of_atoms_that_moved_over_0.15_angstrom": {"O2": [8.1, 10.27, 1.75], "O3": [11.77, 6.38, 7.36], "O4": [8.07, 3.21, 9.57], "O6": [11.66, 4.17, 5.38], "O10": [4.39, 6.15, 6.35], "O12": [5.07, 10.58, 11.23], "O17": [11.33, 0.16, 8.23], "O18": [6.39, 3.04, 7.45], "O20": [9.07, 7.8, 6.29], "O21": [9.45, 2.82, 4.4], "O22": [7.63, 4.79, 5.86], "O25": [9.05, 11.18, 7.49], "O29": [10.17, -0.93, 4.98], "O31": [5.52, 10.65, 2.66], "O33": [8.66, 8.68, 8.27], "O35": [9.32, 11.44, 10.27], "O46": [6.71, 11.19, 8.74], "O47": [-0.35, 1.13, 5.91], "O53": [7.69, 9.53, 10.72], "O56": [10.41, 8.88, 0.3], "O57": [9.37, 5.35, 3.49], "O59": [12.13, 9.19, 7.05], "Sr65": [6.49, 1.52, 10.59], "Sr67": [4.89, 4.29, 4.85], "Sr70": [6.7, 7.05, 6.64], "Sr72": [6.67, 0.67, 6.41], "Sr73": [11.62, 9.34, 2.76], "Sr74": [0.13, 9.88, 10.18], "Sr82": [6.35, 7.21, 10.39], "Sr83": [8.16, 7.12, 2.28], "Sr84": [10.84, 6.5, 5.11], "Ti94": [6.36, 9.94, 0.97], "Ti95": [9.28, 10.22, 0.38], "Ti97": [8.27, 10.5, 9.01], "Ti101": [8.1, 4.29, 4.21], "Ti102": [8.79, 9.21, 4.82], "Ti103": [10.7, 10.35, 6.77], "C106": [9.38, 8.73, 7.15]}}, {"charge": "0", "unpaired_electrons": 0, "carriers": "on or beside the defect", "lowest_of_the_charges_tried_at_fermi_levels": "above 3.47 eV and below 3.88 eV", "formation_energy_in_r2scan_ev": 3.62, "bonds_of_the_added_C": "O at 1.39, O at 1.40, Ti at 2.16, Ti at 2.28 Å", "other_minima": [{"uncorrected_energy_over_this_in_hse06_ev": 0.32, "unpaired_electrons": 0}], "unpaired_electrons_tried_in_either_method": [0, 2], "starts": {"HSE06": 3, "r²SCAN": 39}, "largest_force_ev_per_angstrom": 0.023, "relaxed_positions_of_atoms_that_moved_over_0.15_angstrom": {"O1": [6.15, 8.29, 0.97], "O2": [8.11, 10.06, 1.89], "O3": [11.78, 6.27, 7.31], "O4": [8.37, 3.31, 9.57], "O6": [11.58, 4.08, 5.14], "O7": [2.3, 11.05, 9.05], "O8": [2.74, 3.72, 11.4], "O10": [4.34, 6.28, 6.39], "O12": [4.83, 10.63, 11.25], "O14": [8.32, 6.01, 11.38], "O15": [0.97, 10.38, 0.93], "O16": [10.47, 4.33, 11.09], "O17": [11.56, 0.4, 7.99], "O18": [6.48, 3.09, 7.59], "O19": [1.26, 2.37, 8.2], "O20": [8.94, 8.37, 6.49], "O21": [9.39, 2.92, 4.27], "O22": [7.57, 4.88, 5.82], "O23": [4.11, 6.06, -0.16], "O24": [10.09, 0.19, 12.73], "O25": [9.46, 12.61, 6.65], "O26": [0.22, 1.44, -0.23], "O28": [1.53, 10.55, 3.82], "O29": [10.07, -0.6, 4.61], "O30": [4.78, 1.2, 4.6], "O31": [5.53, 10.68, 2.63], "O33": [7.8, 8.42, 9.18], "O34": [4.94, 7.74, 8.61], "O35": [9.8, 10.63, 9.99], "O37": [12.49, 13.15, 2.68], "O38": [5.99, 4.11, 0.2], "O39": [0.68, 5.19, 2.18], "O40": [6.3, 1.54, 1.5], "O43": [5.23, 9.65, 6.02], "O44": [9.78, 8.3, 3.82], "O46": [7.0, 11.2, 8.45], "O47": [-0.37, 1.12, 5.61], "O50": [7.92, 5.75, 8.42], "O51": [9.82, 3.81, 7.24], "O53": [7.53, 10.54, 10.95], "O54": [2.35, 7.96, 7.59], "O56": [10.07, 8.63, 0.6], "O57": [9.32, 5.47, 3.49], "O59": [10.85, 9.44, 7.28], "O61": [3.7, 3.32, 6.49], "O63": [2.09, 5.7, 8.75], "Sr64": [9.8, 7.1, 9.77], "Sr65": [6.72, 1.56, 10.4], "Sr66": [4.7, 6.72, 2.18], "Sr67": [4.98, 4.48, 4.82], "Sr69": [2.76, 8.9, 5.41], "Sr70": [6.71, 7.36, 6.79], "Sr71": [1.51, 5.94, 11.32], "Sr72": [6.8, 0.9, 6.33], "Sr73": [11.64, 9.32, 2.86], "Sr74": [0.15, 9.94, 9.91], "Sr76": [4.68, 10.2, 8.58], "Sr78": [10.83, 2.56, 9.26], "Sr79": [2.72, 1.29, 10.81], "Sr80": [1.43, 4.24, 6.69], "Sr81": [10.78, 3.95, 2.38], "Sr82": [6.3, 6.83, 10.34], "Sr83": [8.3, 7.37, 2.2], "Sr84": [10.62, 6.57, 5.28], "Ti86": [0.93, 7.01, 8.3], "Ti87": [8.71, 4.28, 11.18], "Ti89": [11.91, 0.75, 1.16], "Ti91": [1.28, 0.65, 7.78], "Ti94": [6.31, 10.06, 0.91], "Ti96": [8.08, 4.18, 7.78], "Ti97": [8.29, 10.09, 9.0], "Ti99": [10.43, 2.86, 5.71], "Ti100": [3.76, 6.57, 8.0], "Ti101": [8.03, 4.4, 4.14], "Ti102": [8.86, 9.43, 4.89], "Ti103": [10.55, 11.22, 6.42], "C106": [9.47, 9.5, 7.14]}}, {"charge": "−1", "unpaired_electrons": 1, "carriers": "on or beside the defect", "formation_energy_in_r2scan_ev": 6.74, "correction_included_in_hse06_ev": 0.04, "bonds_of_the_added_C": "O at 1.32, Ti at 2.05, Ti at 2.17, Ti at 2.35 Å", "atoms_with_most_spin": [{"atom": "C106", "spin": 0.54}, {"atom": "O20", "spin": 0.18, "from_the_added_atom_angstrom": 1.3, "bonds": "C at 1.32, Ti at 1.99, Sr at 2.50, Sr at 2.82 Å"}, {"atom": "Ti103", "spin": 0.14, "from_the_added_atom_angstrom": 2.0, "bonds": "O at 1.74, O at 1.89, O at 1.98, C at 2.05, O at 2.16 Å"}], "other_minima": [{"uncorrected_energy_over_this_in_hse06_ev": -0.08, "unpaired_electrons": 1, "carriers": "some trapped elsewhere in the film"}, {"uncorrected_energy_over_this_in_hse06_ev": 0.1, "unpaired_electrons": 1}], "unpaired_electrons_tried_in_either_method": [1, 3], "starts": {"HSE06": 3, "r²SCAN": 51}, "largest_force_ev_per_angstrom": 0.035, "relaxed_positions_of_atoms_that_moved_over_0.15_angstrom": {"O1": [6.2, 8.29, 1.14], "O4": [8.14, 3.13, 9.58], "O6": [11.59, 4.2, 5.34], "O7": [2.13, 10.94, 9.12], "O14": [8.34, 5.99, 11.48], "O15": [0.96, 10.5, 0.99], "O16": [10.23, 4.23, 10.92], "O18": [6.4, 3.03, 7.45], "O20": [8.92, 8.45, 6.56], "O21": [9.44, 3.02, 4.31], "O22": [7.61, 4.88, 5.87], "O24": [10.07, 0.36, 12.79], "O25": [9.28, 12.63, 6.65], "O26": [0.19, 1.64, -0.05], "O28": [1.42, 10.66, 3.82], "O29": [9.97, -0.51, 4.6], "O33": [8.31, 8.35, 9.27], "O34": [5.23, 7.66, 8.56], "O35": [9.7, 11.03, 10.07], "O41": [8.43, 3.35, 1.43], "O44": [9.77, 8.34, 3.88], "O46": [6.9, 10.97, 8.56], "O47": [-0.44, 1.2, 5.77], "O51": [9.79, 3.71, 7.41], "O52": [2.35, 7.5, 1.65], "O53": [7.53, 10.33, 10.99], "O54": [2.77, 8.12, 7.72], "O56": [10.26, 8.89, 0.66], "O57": [9.36, 5.55, 3.58], "O59": [12.3, 8.62, 6.75], "O60": [0.77, 7.41, 4.11], "Sr64": [10.05, 6.62, 9.59], "Sr65": [6.57, 1.36, 10.48], "Sr67": [4.89, 4.36, 4.84], "Sr70": [6.79, 7.16, 6.73], "Sr72": [6.63, 0.7, 6.43], "Sr73": [11.56, 9.42, 2.87], "Sr76": [4.47, 9.99, 8.47], "Sr78": [10.51, 2.2, 9.4], "Sr79": [2.57, 1.38, 10.71], "Sr81": [10.73, 4.07, 2.27], "Sr82": [6.49, 7.04, 10.39], "Sr83": [8.33, 7.36, 2.26], "Sr84": [10.88, 6.77, 5.42], "Ti87": [8.48, 4.23, 11.19], "Ti90": [1.66, 6.42, 2.9], "Ti91": [1.08, 0.47, 7.83], "Ti97": [8.35, 10.09, 9.13], "Ti99": [10.44, 2.97, 5.79], "Ti102": [8.76, 9.47, 4.86], "Ti103": [10.35, 11.27, 6.42], "C106": [9.19, 9.68, 6.97]}}, {"charge": "−2", "unpaired_electrons": 0, "carriers": "on or beside the defect", "lowest_of_the_charges_tried_at_fermi_levels": "above 3.88 eV and below 4.21 eV", "formation_energy_in_r2scan_ev": 9.63, "correction_included_in_hse06_ev": 0.28, "bonds_of_the_added_C": "O at 1.41, Ti at 1.96, Ti at 2.14, Ti at 2.20 Å", "other_minima": [{"uncorrected_energy_over_this_in_hse06_ev": 0.17, "unpaired_electrons": 0}, {"uncorrected_energy_over_this_in_hse06_ev": 0.53, "unpaired_electrons": 2, "carriers": "some trapped elsewhere in the film"}], "unpaired_electrons_tried_in_either_method": [0, 2], "starts": {"HSE06": 7, "r²SCAN": 46}, "largest_force_ev_per_angstrom": 0.024, "relaxed_positions_of_atoms_that_moved_over_0.15_angstrom": {"O1": [6.2, 8.28, 1.16], "O4": [8.15, 3.14, 9.6], "O6": [11.57, 4.18, 5.36], "O7": [2.15, 10.94, 9.13], "O14": [8.36, 6.0, 11.48], "O15": [0.95, 10.5, 1.0], "O16": [10.26, 4.23, 10.93], "O17": [11.4, 0.09, 8.0], "O18": [6.42, 3.02, 7.46], "O19": [1.05, 2.14, 8.43], "O20": [9.01, 8.38, 6.53], "O21": [9.43, 3.01, 4.32], "O22": [7.61, 4.87, 5.89], "O24": [10.05, 0.36, 12.76], "O25": [9.32, 12.71, 6.71], "O26": [0.2, 1.63, -0.07], "O28": [1.42, 10.66, 3.84], "O29": [9.95, -0.51, 4.62], "O33": [8.3, 8.36, 9.24], "O34": [5.26, 7.66, 8.57], "O35": [9.65, 11.06, 10.04], "O41": [8.44, 3.36, 1.44], "O44": [9.75, 8.35, 3.87], "O46": [6.86, 11.0, 8.59], "O47": [-0.41, 1.2, 5.78], "O51": [9.81, 3.77, 7.44], "O52": [2.36, 7.49, 1.64], "O53": [7.49, 10.29, 10.98], "O54": [2.81, 8.12, 7.73], "O56": [10.25, 8.9, 0.61], "O57": [9.36, 5.56, 3.6], "O59": [12.36, 8.6, 6.73], "O60": [0.76, 7.43, 4.08], "Sr64": [10.05, 6.65, 9.56], "Sr65": [6.62, 1.34, 10.46], "Sr67": [4.91, 4.37, 4.86], "Sr70": [6.86, 7.2, 6.77], "Sr73": [11.53, 9.45, 2.88], "Sr76": [4.49, 10.0, 8.49], "Sr78": [10.5, 2.2, 9.37], "Sr79": [2.59, 1.37, 10.72], "Sr81": [10.73, 4.07, 2.31], "Sr82": [6.52, 7.07, 10.41], "Sr83": [8.32, 7.37, 2.28], "Sr84": [10.86, 6.82, 5.46], "Ti87": [8.51, 4.24, 11.2], "Ti89": [11.88, 0.88, 1.28], "Ti90": [1.65, 6.43, 2.9], "Ti91": [1.09, 0.48, 7.84], "Ti97": [8.37, 10.09, 8.97], "Ti99": [10.42, 2.94, 5.82], "Ti102": [8.75, 9.46, 4.9], "Ti103": [10.32, 11.23, 6.46], "C106": [9.21, 9.7, 6.98]}}, {"charge": "−3", "unpaired_electrons": 1, "carriers": "some trapped elsewhere in the film", "formation_energy_in_r2scan_ev": 13.74, "correction_included_in_hse06_ev": 0.63, "bonds_of_the_added_C": "O at 1.42, Ti at 2.00, Ti at 2.13, Ti at 2.17 Å", "atoms_with_most_spin": [{"atom": "Ti98", "spin": 0.81, "from_the_added_atom_angstrom": 5.5, "bonds": "O at 1.82, O at 1.94, O at 1.99, O at 2.10, O at 2.18 Å"}], "other_minima": [{"uncorrected_energy_over_this_in_hse06_ev": 0.51, "unpaired_electrons": 1, "carriers": "on or beside the defect"}], "unpaired_electrons_tried_in_either_method": [1], "starts": {"HSE06": 2, "r²SCAN": 40}, "largest_force_ev_per_angstrom": 0.036, "relaxed_positions_of_atoms_that_moved_over_0.15_angstrom": {"O1": [6.21, 8.25, 1.13], "O3": [11.7, 6.15, 7.65], "O4": [8.16, 3.16, 9.61], "O6": [11.53, 4.24, 5.31], "O12": [4.81, 10.53, 11.35], "O14": [8.38, 6.0, 11.47], "O15": [0.93, 10.5, 0.98], "O16": [10.28, 4.23, 10.94], "O18": [6.43, 3.01, 7.47], "O19": [1.06, 2.17, 8.41], "O20": [9.06, 8.38, 6.52], "O21": [9.42, 3.0, 4.31], "O22": [7.61, 4.87, 5.88], "O24": [10.03, 0.35, 12.75], "O25": [9.27, 12.69, 6.72], "O26": [0.17, 1.57, -0.17], "O28": [1.47, 10.55, 3.79], "O29": [9.95, -0.49, 4.63], "O30": [4.68, 1.31, 4.61], "O33": [8.26, 8.36, 9.22], "O34": [5.25, 7.67, 8.58], "O35": [9.63, 11.05, 10.03], "O37": [12.42, 13.3, 2.68], "O41": [8.44, 3.36, 1.45], "O44": [9.76, 8.37, 3.86], "O45": [2.16, 2.38, 4.72], "O46": [6.84, 11.02, 8.58], "O47": [-0.41, 1.26, 5.87], "O51": [9.8, 3.76, 7.43], "O52": [2.35, 7.49, 1.62], "O53": [7.47, 10.31, 10.98], "O54": [2.8, 8.11, 7.74], "O56": [10.23, 8.88, 0.58], "O57": [9.34, 5.56, 3.59], "O59": [12.36, 8.58, 6.72], "O60": [0.75, 7.41, 4.07], "O63": [2.23, 5.83, 8.52], "Sr65": [6.62, 1.35, 10.45], "Sr67": [4.9, 4.39, 4.85], "Sr71": [1.75, 6.02, 11.06], "Sr73": [11.55, 9.47, 2.86], "Sr76": [4.46, 10.01, 8.47], "Sr77": [3.11, 9.9, 1.93], "Sr78": [10.49, 2.2, 9.34], "Sr79": [2.56, 1.39, 10.7], "Sr80": [1.28, 4.14, 7.06], "Sr81": [10.75, 4.05, 2.36], "Sr82": [6.5, 7.02, 10.4], "Sr83": [8.33, 7.37, 2.27], "Sr84": [10.86, 6.83, 5.45], "Ti87": [8.54, 4.24, 11.2], "Ti89": [11.86, 0.89, 1.23], "Ti90": [1.65, 6.42, 2.89], "Ti91": [1.06, 0.5, 7.81], "Ti97": [8.35, 10.09, 8.95], "Ti99": [10.44, 2.95, 5.8], "Ti102": [8.76, 9.47, 4.9], "Ti103": [10.31, 11.27, 6.46], "C106": [9.17, 9.72, 6.98]}}, {"charge": "−4", "unpaired_electrons": 0, "carriers": "on or beside the defect", "lowest_of_the_charges_tried_at_fermi_levels": "above 4.21 eV", "formation_energy_in_r2scan_ev": 16.53, "correction_included_in_hse06_ev": 1.36, "bonds_of_the_added_C": "Ti at 1.84, Ti at 2.04, Ti at 2.21, Sr at 2.65, Sr at 2.74 Å", "other_minima": [{"uncorrected_energy_over_this_in_hse06_ev": 1.28, "unpaired_electrons": 0, "carriers": "some trapped elsewhere in the film"}], "unpaired_electrons_tried_in_either_method": [0, 2], "starts": {"HSE06": 2, "r²SCAN": 18}, "largest_force_ev_per_angstrom": 0.044, "relaxed_positions_of_atoms_that_moved_over_0.15_angstrom": {"O1": [5.97, 8.29, 1.07], "O2": [8.08, 10.27, 1.46], "O4": [8.06, 3.31, 9.55], "O7": [2.15, 10.92, 8.92], "O8": [2.92, 3.71, 11.38], "O9": [3.96, 8.77, 3.72], "O10": [4.96, 6.07, 6.56], "O12": [4.9, 10.74, 11.23], "O15": [1.33, 10.79, 0.64], "O16": [10.1, 4.43, 10.91], "O17": [11.24, 0.1, 8.25], "O20": [9.59, 8.4, 6.34], "O22": [7.96, 4.8, 5.72], "O23": [4.5, 5.92, 0.04], "O24": [10.55, 0.4, 13.11], "O25": [8.78, 10.65, 6.99], "O26": [0.27, 2.07, 0.38], "O27": [7.44, 10.48, 4.49], "O28": [1.31, 10.91, 3.54], "O29": [10.04, -0.48, 4.51], "O31": [5.45, 10.66, 2.63], "O33": [6.75, 8.6, 8.16], "O34": [4.14, 7.74, 8.91], "O35": [9.3, 11.82, 10.72], "O36": [4.63, 2.38, 9.77], "O37": [12.5, 13.59, 3.01], "O38": [6.27, 3.85, 0.18], "O41": [8.43, 3.45, 1.43], "O42": [6.48, 7.89, 4.14], "O43": [5.06, 9.92, 5.93], "O44": [9.53, 8.42, 3.74], "O45": [2.23, 2.35, 4.72], "O46": [6.76, 11.41, 8.57], "O48": [4.67, 4.75, 8.92], "O50": [8.12, 5.7, 8.29], "O52": [2.39, 7.53, 1.64], "O53": [7.32, 9.68, 10.56], "O54": [2.36, 7.18, 6.81], "O56": [10.47, 9.0, 0.52], "O58": [0.46, 7.35, 9.86], "O59": [12.24, 8.99, 7.38], "O60": [0.69, 7.57, 4.05], "O63": [2.15, 5.61, 8.68], "Sr65": [6.74, 1.37, 10.54], "Sr66": [4.79, 6.77, 2.47], "Sr69": [2.28, 9.07, 5.4], "Sr70": [7.13, 7.12, 6.39], "Sr71": [1.92, 5.99, 11.12], "Sr72": [6.67, 0.69, 6.26], "Sr73": [11.36, 9.52, 2.71], "Sr74": [0.22, 9.65, 10.19], "Sr75": [8.52, 0.84, 2.88], "Sr76": [4.61, 10.15, 8.46], "Sr78": [10.52, 2.18, 9.69], "Sr79": [2.5, 1.34, 10.69], "Sr80": [1.25, 4.05, 7.13], "Sr82": [6.18, 7.25, 10.17], "Sr83": [8.15, 7.36, 2.22], "Sr84": [10.77, 6.71, 5.14], "Ti85": [4.52, 4.26, 10.76], "Ti86": [0.86, 7.11, 8.07], "Ti87": [8.33, 4.37, 11.17], "Ti88": [5.59, 9.46, 4.29], "Ti89": [12.24, 0.94, 1.53], "Ti90": [1.66, 6.52, 2.93], "Ti94": [6.32, 10.0, 0.83], "Ti95": [9.19, 10.1, -0.16], "Ti97": [7.83, 9.93, 8.61], "Ti98": [0.91, 1.08, 4.51], "Ti100": [3.73, 6.4, 7.86], "Ti101": [8.24, 4.33, 4.02], "Ti102": [9.05, 9.68, 4.99], "Ti103": [10.39, 9.76, 7.57], "C106": [9.68, 9.33, 9.21]}}]}